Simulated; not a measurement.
{"formula": "CaY3Sb4", "space_group": "P2/c", "property": "relaxed structure and formation energy", "method": {"name": "r²SCAN+rVV10", "program": "dft"}, "notes": ["A learned potential took the relaxation's first steps, and DFT finished it. No distortion of lower symmetry was looked for, except any that an order of spins or orbitals brings, so the crystal may be unstable against one.", "The values with spin–orbit coupling rest on a further run, with no atom moved. All the others leave it out.", "The hull is built from a list of measured and predicted phases of these elements, in the same method. Most of those were relaxed by a learned potential and then loosely by DFT, which in a few left the potential's cell as it was.", "In our tests the cohesive energies of 22 transition metals missed by 0.4 eV per atom on average, and a compound carries its elements' errors in proportion.", "The states at the Fermi level are averaged over about 0.1 eV.", "A label such as Y1 counts that element's sites, in the structure's order.", "The formation energy is relative to fcc Ca, hcp Y (ferromagnetic in r²SCAN+rVV10, unlike the real metal; the moments lower that metal by about 40 meV per Y atom) and rhombohedral Sb.", "Our list of phases has no other structure of this formula, so none was compared."], "structure": {"cell": {"a": 7.642, "b": 8.807, "c": 7.599, "beta": 109.53}, "sites": [["Ca", "2e", 0, 0.1235, 0.25], ["Y", "2e", 0, 0.6264, 0.25], ["Y", "2f", 0.5, 0.3744, 0.25], ["Y", "2f", 0.5, 0.876, 0.25], ["Sb", "4g", 0.2519, 0.3782, 0.503], ["Sb", "4g", 0.2568, 0.1287, 0.9996]], "relaxed_in": "r²SCAN+rVV10", "before_relaxation": {"source": "a calculated one from the Alexandria database", "space_group": "P2/c", "cell": {"a": 7.678, "b": 8.874, "c": 7.639, "beta": 109.56}, "sites": [["Ca", "2e", 0, 0.1237, 0.25], ["Y", "2e", 0, 0.6262, 0.25], ["Y", "2f", 0.5, 0.3743, 0.25], ["Y", "2f", 0.5, 0.8761, 0.25], ["Sb", "4g", 0.2519, 0.3785, 0.5032], ["Sb", "4g", 0.2569, 0.1291, 0.9992]]}}, "values": {"formation_energy_eV_per_atom": -1.283, "energy_above_hull_meV_per_atom": 43, "cohesive_energy_eV_per_atom": 4.59, "band_gap_eV": 0.0, "states_at_fermi_level_per_eV_per_atom": 0.33, "unenhanced_sommerfeld_coefficient_mJ_per_K2_per_mol_of_atoms": 0.78, "density_g_per_cm3": 5.47, "volume_Å3_per_atom": 30.13, "magnetic_order": "none", "formation_energy_with_spin_orbit_eV_per_atom": -1.29, "band_gap_with_spin_orbit_eV": 0.0, "states_at_fermi_level_with_spin_orbit_per_eV_per_atom": 0.34, "dimensions_of_bonding": 3, "is_polar": false, "nearest_neighbours_Å": {"Y–Sb": 3.06, "Ca–Sb": 3.15}, "neighbours": {"Ca": "6 Sb (2 at 3.15 and 4 at 3.16 Å) [octahedron]", "Y1": "6 Sb (2 at 3.10 and 4 at 3.11 Å) [octahedron]", "Y2": "6 Sb (2 at 3.06, 2 at 3.08 and 2 at 3.12 Å) [octahedron]", "Y3": "6 Sb (2 at 3.07, 2 at 3.11 and 2 at 3.12 Å) [octahedron]", "Sb1": "5 Y (1 at 3.08, 2 at 3.11 and 2 at 3.12 Å) and 1 Ca at 3.16 Å", "Sb2": "4 Y at 3.06 to 3.11 Å and 2 Ca at 3.15 and 3.16 Å"}, "lowest_mixture_of_other_formulas": [{"formula": "YSb", "space_group": "Fm-3m", "share_of_atoms": 0.75, "formation_energy_eV_per_atom": -1.405, "structure_is_from": "the Materials Project"}, {"formula": "CaSb", "space_group": "P-62m", "share_of_atoms": 0.25, "formation_energy_eV_per_atom": -1.09, "structure_is_by_analogy": true}], "energy_above_that_mixture_meV_per_atom": 43}, "notes_on_the_results": {"notes": ["No lower state came from starting with parallel spins."], "on_the_method": {"known_error": "On compounds with a large volume per atom in our tests, it missed measured formation enthalpies by 0.06 eV per atom and volumes by 1.7% on average. Its competing phases and elements may have used any of our builds. Put on one zero, their energies agreed within 0.13 meV per atom in nine of ten, but about one magnetic run in fifty ended in another state."}}, "run_times": {"relaxation_and_ground_state": ["The learned potential PET-MAD, first guess at the structure, which DFT may not use (16 atoms): 11 s on 4 vCPUs (AMD EPYC).", "r²SCAN+rVV10 single point, 5 runs (16 atoms): from 7 s (3×3×3 k-mesh, spin-polarised) to 33 s (192 k-points) on 16 vCPUs, summing to 82 s.", "r²SCAN+rVV10 relaxation (16 atoms, 72 k-points, 4 steps): 24 s on 16 vCPUs (Intel Xeon).", "r²SCAN+rVV10 single point with band energies (16 atoms, 120 k-points, bands at 158 k-points): 33 s on 16 vCPUs (AMD EPYC).", "r²SCAN+rVV10 single point with density of states (16 atoms, 40 k-points, 320-point k-mesh for the density of states): 13 s on 16 vCPUs (AMD EPYC).", "r²SCAN+rVV10+SOC single point with density of states (16 atoms, 40 k-points, 320-point k-mesh for the density of states): 2.9 min on 16 vCPUs (Intel Xeon).", "Together these used 87 vCPU-minutes."]}}